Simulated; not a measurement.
{"formula": "FeSbF4", "space_group": "C2/m", "property": "relaxed structure and formation energy", "method": {"name": "r²SCAN+U (U = 2.5 eV on Fe)", "program": "dft", "known_error": "On oxides and halides with a U in our tests, it missed measured formation enthalpies by 0.03 eV per atom and volumes by 1% on average. Its competing phases and elements may have used any of our builds. Put on one zero, their energies agreed within 0.13 meV per atom in nine of ten, but about one magnetic run in fifty ended in another state."}, "notes": ["The values with spin–orbit coupling rest on a further run, with no atom moved and the spins started along c. All the others leave it out.", "The hull is built from a list of measured and predicted phases of these elements, in the same method. Most of those were relaxed by a learned potential and then loosely by DFT, which in a few left the potential's cell as it was.", "The energies of the metals with a U, and of O₂, F₂ and Cl₂, each have a shift that is fitted to measured formation enthalpies.", "In our tests on fluorides of Cr and Co, the method favoured the metal's higher valence by about 0.2 eV per metal atom, which bears on the energy above the hull.", "A label such as F1 counts that element's sites, in the structure's order.", "The formation energy is relative to Fe's fitted energy, rhombohedral Sb and F₂'s fitted energy.", "Our list of phases has no other structure of this formula, so none was compared.", "In our tests on five chlorides and bromides, the gap in r²SCAN with a U was up to 1.5 eV too narrow. We have tested no fluoride, whose gap may be several eV too narrow.", "r²SCAN+U can choose the wrong magnetic order, or give one to a crystal that really has none."], "caution": "Some of these results are doubtful; see the notes after them.", "values": {"formation_energy_eV_per_atom": -2.098, "energy_above_hull_meV_per_atom": 281, "band_gap_eV": 0.18, "gap_is_direct": true, "least_direct_gap_eV": 0.18, "density_g_per_cm3": 4.14, "volume_Å3_per_atom": 16.96, "magnetic_order": "antiferromagnetic", "kind_of_order_is_decided_in_this_method": true, "net_moment_μB_per_formula_unit": 0.0, "formation_energy_with_spin_orbit_eV_per_atom": -2.093, "band_gap_with_spin_orbit_eV": 0.18, "dimensions_of_bonding": 3, "is_polar": false, "nearest_neighbours_Å": {"Fe–F": 1.9, "Sb–F": 2.04}, "neighbours": {"Fe": "6 F at 1.90 to 2.41 Å", "Sb": "5 F (2 at 2.04 to 2.07 and 3 at 2.48 to 2.64 Å, the nearest two 92° apart) and 2 Sb at 3.06 Å [1 more F at 3.15 Å]", "F1": "2 Fe at 1.97 and 2.16 Å (103° apart) and 1 Sb at 2.48 Å", "F2": "1 Sb at 2.04 Å and 1 Fe at 2.05 Å (Sb–F–Fe 146°)", "F3": "1 Fe at 1.90 Å and 2 Sb at 2.64 Å", "F4": "1 Sb at 2.07 Å and 2 Fe at 2.41 Å"}, "shortest_distances_of_other_pairs_Å": {"Fe–Fe": 3.24, "Fe–Sb": 3.62}, "lowest_mixture_of_other_formulas": [{"formula": "FeF2", "space_group": "P4_2/mnm", "share_of_atoms": 0.5, "formation_energy_eV_per_atom": -2.537, "structure_is_from": "the Materials Project"}, {"formula": "SbF3", "space_group": "Ama2", "share_of_atoms": 0.444, "formation_energy_eV_per_atom": -2.497, "structure_is_from": "the Materials Project"}, {"formula": "Sb", "share_of_atoms": 0.056}], "energy_above_that_mixture_meV_per_atom": 281}, "structure": {"cell": {"a": 14.043, "b": 4.568, "c": 7.25, "beta": 118.93}, "sites": [["Fe", "4i", 0.1068, 0, 0.2314], ["Sb", "4i", 0.2135, 0, 0.84], ["F", "4i", 0.0529, 0, 0.8972], ["F", "4i", 0.1141, 0, 0.5207], ["F", "4i", 0.2573, 0, 0.3095], ["F", "4i", 0.353, 0, 0.8096]], "relaxed_in": "r²SCAN+U (U = 2.5 eV on Fe)", "before_relaxation": {"source": "a calculated one from the Alexandria database", "space_group": "C2/m", "cell": {"a": 13.379, "b": 4.442, "c": 6.913, "beta": 109.62}, "sites": [["Fe", "4i", 0.0866, 0, 0.2459], ["Sb", "4i", 0.2287, 0, 0.8401], ["F", "4i", 0.0711, 0, 0.9133], ["F", "4i", 0.1071, 0, 0.5561], ["F", "4i", 0.2434, 0, 0.3202], ["F", "4i", 0.3851, 0, 0.788]]}}, "notes_on_the_results": {"notes": ["DFT reaches this structure both by itself and after a learned potential has taken the relaxation's first steps. No distortion of lower symmetry was looked for, except any that an order of spins or orbitals brings, so the crystal may be unstable against one.", "The crystal's relaxation moved far from the starting structure.", "Through its 6 F, Fe shares edges with 1 Fe and 2 Sb, and corners with 2 Fe (Fe–F–Fe 143°) and 3 Sb. Through its 5 F, Sb shares edges with 2 Fe, and corners with 3 Fe and 2 Sb (Sb–F–Sb 120°).", "Occupations of the d shells' natural orbitals, out of 1 for each spin, with U = 2.5 eV on Fe: Fe, majority 1.00 × 3, 0.99, 0.98 and minority 1.00, 0.11, 0.04 × 2, 0.03.", "The electrons with a U may settle in several states, and this is the lowest that a search found in this cell.", "The band gap is direct, at a point near k = (0, 0.5, 0.5). The valence bands are as high at the zone-boundary point k = (0.5, 0.5, −0.5), to within 0.01 eV. The conduction bands are as low at the zone-boundary point k = (0.5, 0.5, −0.5), to within 0.01 eV. Here k is in the reciprocal axes of the conventional cell.", "Spin–orbit coupling changes the gap by at most a third, and on average narrows the direct gaps by under a third of the least one, so the bands are taken not to be inverted by it."]}, "run_times": {"relaxation_and_ground_state": ["The learned potential PET-OMat, first guess at the structure, which DFT may not use (12 atoms): 16 s on 4 vCPUs (AMD EPYC).", "r²SCAN+U single point, 8 runs (12 atoms): from 13 s (135 k-points, light settings) to 18 s (48 k-points, spin-polarised) on 4 vCPUs (AMD EPYC), summing to 2.0 min.", "r²SCAN+U single point, 24 runs (spin-polarised): from 8 s (12 atoms, 160 k-points, light settings) to 26 s (24 atoms, 96 k-points, light settings) on 16 vCPUs (AMD EPYC), summing to 5.9 min.", "r²SCAN+U search for the lowest filling of the orbitals, 3 runs (12 atoms, 16 k-points, spin-polarised, light settings): 18 to 31 s each on 4 vCPUs (AMD EPYC), summing to 80 s.", "r²SCAN+U relaxation, 5 runs (12 atoms, spin-polarised): from 10 s (50 k-points, 2 steps) to 46 s (192 k-points, 10 steps) on 16 vCPUs (AMD EPYC), summing to 2.4 min.", "r²SCAN+U single point with band energies, 2 runs (12 atoms, 200 k-points, spin-polarised): 26 s (bands at 20 k-points) and 40 s (bands at 181 k-points) on 16 vCPUs (AMD EPYC).", "r²SCAN+U single point with band energies (12 atoms, 60 k-points, bands at 9 k-points, spin-polarised): 28 s on 4 vCPUs (AMD EPYC).", "r²SCAN+U+SOC single point with band energies, 2 runs (12 atoms, 60 k-points): 26 s (bands at 9 k-points) and 34 s (with a search for the band edges over many further k-points) on 16 vCPUs (AMD EPYC).", "Together these used 3.0 vCPU-hours."]}}